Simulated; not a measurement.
{"formula": "AgInTe2", "space_group": "I-42d", "property": "relaxed structure and ground state", "method": {"name": "PBEsol", "program": "VASP 6.6.1", "in_general": "The crystal is relaxed with density functional theory in VASP, a plane-wave PAW code, using PBEsol, a GGA functional, with spin. DFT starts from a learned potential's guess (PET-MAD or PET-OMat) where that lies near the starting structure, and from the starting structure too where the guess goes far. A few collinear magnetic orders are tried wherever a moment survives, and the relaxation keeps the starting symmetry unless such an order lowers it. All this is at 0 K, for perfectly ordered crystals, without zero-point energy, spin–orbit coupling, a Hubbard U or long-range dispersion forces. VASP gives the energies, forces and stresses, and our own optimiser moves the atoms and the cell, with the stress corrected for the finite cutoff.", "caveats": ["Spin–orbit coupling, which is left out, may narrow or close this gap. In our tests on 257 tellurides, pooled over methods from PBE and r²SCAN to hybrids and G₀W₀, it took 0.2 eV off the gap in the median, and up to 0.6."]}, "structure": {"cell": {"a": 6.432, "c": 12.763}, "sites": [["Ag", "4a", 0, 0, 0], ["In", "4b", 0, 0, 0.5], ["Te", "8d", 0.2412, 0.25, 0.125]], "relaxed_in": "PBEsol", "starting_structure": "a measured one from the Crystallography Open Database", "before_relaxation": {"space_group": "I-42d", "cell": {"a": 6.467, "c": 12.633}, "sites": [["Ag", "4a", 0, 0, 0], ["In", "4b", 0, 0, 0.5], ["Te", "8d", 0.2618, 0.25, 0.125]]}}, "values": {"volume_Å3_per_atom": 33.0, "density_g_per_cm3": 6.01, "formation_energy_eV_per_atom": -0.221, "band_gap_eV": 0.07, "least_direct_gap_eV": 0.07, "magnetic_order": "none"}, "measured": ["Measured at an unlisted temperature: a = 6.467 Å and c = 12.633 Å (Kasiviswanathan et al., Journal of Materials Science Letters, 1986; COD 1509412). The relaxed volume is 0.1% smaller. In the measured cell, the relaxed fractional coordinates put every atom within 0.14 Å of its measured place."], "notes_on_the_results": {"notes": ["Relaxed AgInTe₂: space group I-42d, 8 atoms in the primitive cell, 33.00 Å³ per atom, 6.01 g/cm³", "Neighbours: Ag has 4 Te at 2.75 Å [AgTe₄ tetrahedron]. In has 4 Te at 2.81 Å [InTe₄ tetrahedron]. Te has 2 Ag at 2.75 Å and 2 In at 2.81 Å.", "Formation energy: −0.221 eV per atom, from fcc Ag (space group Fm-3m), tetragonal In (space group I4/mmm) and trigonal Te (space group P3_121).", "Magnetism: no moments. No lower state came from starting with parallel spins.", "Band gap (PBEsol): 0.07 eV, direct, at Γ. Spin–orbit coupling, which is left out, may narrow or close this gap. In our tests on 257 tellurides, pooled over methods from PBE and r²SCAN to hybrids and G₀W₀, it took 0.2 eV off the gap in the median, and up to 0.6."]}, "run_times": {"this_calculation": ["VASP, PBEsol single point, 4 runs (8 atoms): from 30 s (16 k-points, spin-polarised, light settings) to 77 s (5×5×5 k-mesh, spin-polarised, light settings) on 16 vCPUs, summing to 3.5 min.", "The learned potential PET-OMat, finite-difference Hessian to precondition DFT's relaxation (8 atoms): 11 s on 4 vCPUs (Intel Xeon).", "VASP, PBEsol relaxation (8 atoms, 75 k-points, 4 steps): 1.7 min on 16 vCPUs (Intel Xeon).", "VASP, PBEsol single point with band energies (8 atoms, 200 k-points, bands at 70 k-points): 1.9 min on 16 vCPUs (AMD EPYC).", "Together these used 1.9 vCPU-hours."]}}